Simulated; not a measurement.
{"formula": "Y3Mg2Ir2PdZn", "space_group": "Amm2", "property": "electric field gradients and quadrupole couplings", "method": {"name": "r²SCAN", "program": "our DFT code", "known_error": "These runs use's own PAW data, which differ from the ground state's."}, "notes": ["The gradients are for atoms at rest. Vzz is the tensor's principal value of largest size. A coupling is the size of eQVzz/h, for the isotope's tabulated quadrupole moment Q (Stone, IAEA, INDC(NDS)-0833, 2021). A site's number counts its element's sites in the structure's order.", "Spin–orbit coupling is left out, which can move the gradients at and beside Ir. In our tests it moved some heavy elements' by next to nothing, and Bi's in Bi₂Se₃ by over half.", "At Y1, Y2, Mg, Pd and Zn, a coarser mesh of k-points may change the gradient by up to a quarter, or by 0.04 × 10²¹ V/m² where it is small."], "values": {"sites": {"Y1": {"Vzz_1e21_V_per_m2": 4.49, "asymmetry": 0.69}, "Y2": {"Vzz_1e21_V_per_m2": 4.59, "asymmetry": 0.54}, "Mg": {"Vzz_1e21_V_per_m2": -0.71, "asymmetry": 0.26, "isotope": "25Mg", "quadrupole_coupling_size_MHz": 3.4, "highest_NQR_line_MHz": 1.01}, "Ir": {"Vzz_1e21_V_per_m2": 18.0, "asymmetry": 0.54, "Vzz_axis": "along a", "isotope": "191Ir", "quadrupole_coupling_size_MHz": 355, "highest_NQR_line_MHz": 186}, "Pd": {"Vzz_1e21_V_per_m2": -5.18, "asymmetry": 0.74, "isotope": "105Pd", "quadrupole_coupling_size_MHz": 82.6, "highest_NQR_line_MHz": 22.8}, "Zn": {"Vzz_1e21_V_per_m2": -1.76, "asymmetry": 0.13, "isotope": "67Zn", "quadrupole_coupling_size_MHz": 5.18, "highest_NQR_line_MHz": 1.55}}}, "structure": {"cell": {"a": 3.953, "b": 12.596, "c": 7.287}, "sites": [["Y", "2a", 0, 0, 0], ["Y", "4d", 0, 0.2029, 0.3594], ["Mg", "4e", 0.5, 0.1221, 0.6949], ["Ir", "4e", 0.5, 0.1672, 0.0699], ["Pd", "2a", 0, 0, 0.5613], ["Zn", "2b", 0.5, 0, 0.3181]], "relaxed_in": "r²SCAN", "starting_structure": "a calculated one from the Open Quantum Materials Database"}, "ground_state": {"method": "r²SCAN", "program": "our DFT code", "energy_above_hull_meV_per_atom": 3, "magnetic_order": "none"}, "notes_on_the_results": {"notes": ["By Löwdin's projections in our DFT code, Ir's d orbitals hold 8.38 electrons, and dxy + dx²−y² − (dxz + dyz)/2 − dz² is +0.02, with z along the axis of Vzz. These counts move charge from anions to cations, so they compare only between sites with like neighbours, and to about 0.03 electron. A positive imbalance makes Vzz more positive, but uneven p orbitals, which aren't counted, often outweigh it.", "The gradient at Pd is what is left of large parts that cancel. In our repeats of gradients over 0.3 × 10²¹ V/m² that passed our other checks, our DFT code's and VASP's sizes differed by over a quarter at 3 of 36 sites of Pd.", "The gradient at Ir is less sure than the known error says."]}, "run_times": {"this_property": ["Our DFT code, r²SCAN single point with electric field gradients (9 atoms, 2,448 k-points): 3.5 min on 4 vCPUs (Intel Xeon).", "Our DFT code, r²SCAN single point with electric field gradients on a coarser k-mesh as a check (9 atoms, 1,092 k-points): 2.5 min on 4 vCPUs (Intel Xeon).", "Our DFT code, r²SCAN single point (9 atoms, 480 k-points): 51 s on 4 vCPUs (AMD EPYC).", "Together these used 27 vCPU-minutes."]}}